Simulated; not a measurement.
{"formula": "In2Te3", "space_group": "Cm", "property": "phonon spectrum", "method": {"name": "harmonic phonons by finite displacements in r²SCAN+rVV10", "program": "Our DFT code for the forces and phonopy 4.13 for the interpolation, with our own scripts for the force constants and sums", "known_error": "In our tests of r²SCAN, 11 of 136 crystals with a measured structure had an imaginary mode, and in 7 crystals whose lowest mode was at 20i to 73i cm⁻¹, VASP's lay within 9 cm⁻¹ of it."}, "notes": ["The force constants are from frozen waves at 6 distinct wavevectors, on a superlattice that is at least 8 Å across.", "The LO–TO splitting is from Born charges and ε∞ found by perturbation theory in our DFT code with r²SCAN.", "The optical frequencies at Γ are without the shift of the longitudinal modes.", "The zone's boundary is listed only where a wave doubles the cell.", "The dispersion's lines are in the reciprocal axes of the conventional cell, and run from Γ up to the wave that doubles the primitive cell. A point with * is interpolated, which is least sure for the lowest branches, and can make a real mode imaginary. At ζ = 0 the longitudinal modes have their shift for that direction. On a superlattice under 10 Å across, a low mode with * can be off by half or more, as one was in our test of HfVGe. A mode with * that lies below the lowest calculated one may be the interpolation's own error.", "A negative frequency is an imaginary one.", "Wavevectors q are in the reciprocal axes of the conventional cell.", "The values leave out spin–orbit coupling.", "The remaining notes are on the crystal's structure and ground state.", "With spin–orbit coupling a gap in r²SCAN+rVV10 is usually too narrow, so it needn't be nearer the real one than the gap without."], "caution": "Some of these results are doubtful; see the notes after them.", "structure": {"cell": {"a": 7.548, "b": 4.26, "c": 10.319, "beta": 87.28}, "sites": [["In", "2a", 0, 0, 0], ["In", "2a", 0.2747, 0, 0.5891], ["Te", "2a", -0.0414, 0, 0.4523], ["Te", "2a", 0.4959, 0, 0.8009], ["Te", "2a", 0.6729, 0, 0.1419]], "relaxed_in": "r²SCAN+rVV10", "starting_structure": "a calculated one from the Alexandria database"}, "values": {"has_imaginary_modes": true, "most_imaginary_frequency_cm-1": -7, "most_imaginary_at": "q = (0, 0, 1/2)", "highest_frequency_cm-1": 193, "optical_frequencies_at_gamma_cm-1": [12, 24, 54, 66, 82, 124, 130, 134, 137, 142, 169, 188], "highest_longitudinal_frequency_at_gamma_cm-1": 193, "frequencies_at_zone_boundary_cm-1": {"q = (0, 0, 1/2)": [-7, 13, 14, 19, 26, 54, 66, 77, 126, 131, 133, 139, 145, 172, 191], "q = (1, 0, 1/2)": [23, 34, 37, 52, 61, 76, 78, 100, 131, 132, 134, 142, 150, 163, 187], "q = (1, 0, 0)": [26, 30, 36, 50, 59, 79, 79, 102, 130, 131, 134, 143, 148, 164, 186], "q = (1/2, 1/2, 0)": [27, 41, 44, 47, 59, 64, 82, 112, 121, 131, 137, 143, 153, 165, 184], "q = (1/2, 1/2, 1/2)": [29, 40, 43, 45, 58, 68, 80, 114, 121, 131, 137, 143, 153, 165, 184]}, "dispersion_cm-1": {"(ζ, 0, 0)": {"ζ = 0": [0, 0, 0, 12, 26, 61, 66, 82, 124, 131, 134, 139, 158, 171, 192], "ζ = 1/12*": [-5, 4, 12, 13, 28, 61, 66, 82, 124, 131, 134, 139, 158, 171, 192], "ζ = 1/4*": [6, 11, 16, 31, 39, 63, 68, 82, 125, 132, 134, 140, 157, 169, 190], "ζ = 1/2*": [18, 21, 26, 42, 56, 71, 74, 88, 127, 129, 135, 142, 153, 167, 188], "ζ = 3/4*": [24, 29, 33, 44, 62, 78, 78, 98, 128, 129, 135, 143, 150, 165, 187], "ζ = 1": [26, 30, 36, 50, 59, 79, 79, 102, 130, 131, 134, 143, 148, 164, 186]}, "(0, ζ, 0)": {"ζ = 0": [0, 0, 0, 14, 24, 54, 68, 82, 130, 134, 137, 142, 162, 169, 188], "ζ = 1/6*": [-13, 19, 29, 35, 37, 54, 71, 94, 127, 132, 138, 140, 163, 166, 187], "ζ = 1/4*": [-9, 28, 36, 43, 45, 58, 76, 104, 125, 128, 136, 142, 161, 164, 185], "ζ = 1/2*": [26, 36, 45, 54, 60, 71, 84, 114, 115, 131, 139, 143, 156, 160, 183], "ζ = 3/4*": [14, 23, 47, 60, 69, 75, 90, 106, 123, 131, 139, 140, 146, 162, 185], "ζ = 1": [26, 30, 36, 50, 59, 79, 79, 102, 130, 131, 134, 143, 148, 164, 186]}, "(0, 0, ζ)": {"ζ = 0": [0, 0, 0, 12, 25, 55, 66, 82, 124, 130, 134, 139, 144, 172, 191], "ζ = 1/8*": [-3, 4, 9, 13, 24, 55, 66, 81, 124, 130, 134, 139, 144, 172, 191], "ζ = 1/4*": [-5, 8, 13, 17, 23, 55, 66, 80, 125, 130, 134, 139, 144, 172, 191], "ζ = 3/8*": [-7, 11, 14, 19, 25, 54, 66, 78, 126, 130, 133, 139, 145, 172, 191], "ζ = 1/2": [-7, 13, 14, 19, 26, 54, 66, 77, 126, 131, 133, 139, 145, 172, 191]}}, "density_of_states": {"bin_width_cm-1": 10, "percent_of_modes": [1, 3, 7, 6, 8, 6, 6, 4, 5, 2, 2, 3, 8, 12, 9, 4, 6, 0, 6, 0], "percent_imaginary": 0.9}, "mean_frequency_cm-1": null, "zero_point_energy_meV_per_atom": null, "vibrational_entropy_J_per_K_mol_atoms": null, "isochoric_heat_capacity_J_per_K_mol_atoms": null}, "ground_state": {"method": "r²SCAN+rVV10", "program": "our DFT code", "energy_above_hull_meV_per_atom": 39, "magnetic_order": "none"}, "notes_on_the_results": {"notes": ["There are imaginary modes at 1 of the 6 wavevectors that were calculated. The lowest calculated mode is 7i cm⁻¹ at q = (0, 0, 1/2). It has 54% of its kinetic energy on Te and 46% on In, and moves the atoms mostly along b. In moves furthest. So the crystal would probably distort at 0 K, unless zero-point motion prevents it. Heat can make such a structure stable, which harmonic phonons can't show.", "The sums over the modes don't count as values, since they need every mode to be real. With every imaginary mode, which is 0.9% of all, taken as a real one of the same size, the sums over the zone give a mean frequency of 98 cm⁻¹, a zero-point energy of 18.3 meV per atom, and at 298 K an entropy of 49.1 and a heat capacity of 24.4 J/(K·mol of atoms). The lowest gap in the spectrum runs from 176 to 183 cm⁻¹.", "The remaining notes are on the crystal's structure and ground state.", "The crystal's relaxation moved far from the starting structure.", "The crystal lies 39 meV per atom above another structure of this formula, one from our own calculations in space group Cc.", "In r²SCAN+rVV10, a gap as narrow as this crystal's is often half the real one, or less."]}, "run_times": {"this_property": ["Our DFT code, r²SCAN+rVV10 single point, 81 runs: from 10 s (5 atoms, 336 k-points) to 67 s (10 atoms, 168 k-points) on 16 vCPUs, summing to 32 min.", "Our DFT code, r²SCAN DFPT permittivity and Born charges with their ground state (5 atoms, 128 k-points, 864-point k-mesh for the density and further k-points of its own for the field's response): 2.9 min on 16 vCPUs (Intel Xeon).", "phonopy, phonon spectrum and thermal properties from given force constants (5 atoms): 2 s on 4 vCPUs (AMD EPYC).", "phonopy, phonon density of states from given force constants (5 atoms): 1 s on 4 vCPUs (AMD EPYC).", "phonopy, phonon dispersion from given force constants (5 atoms): 2 s on 4 vCPUs (AMD EPYC).", "Together these used 9.3 vCPU-hours."]}}